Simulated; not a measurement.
{"formula": "Y4C2BiS", "space_group": "P-6m2", "property": "relaxed structure and formation energy", "method": {"name": "r²SCAN", "program": "dft", "known_error": "On compounds other than oxides and halides in our tests, it missed measured formation enthalpies by 0.06 eV per atom and volumes by 1.6% on average. Its competing phases and elements may have used any of our builds. Put on one zero, their energies agreed within 0.13 meV per atom in nine of ten, but about one magnetic run in fifty ended in another state."}, "notes": ["A learned potential took the relaxation's first steps, and DFT finished it. No distortion of lower symmetry was looked for, except any that an order of spins or orbitals brings, so the crystal may be unstable against one.", "The values with spin–orbit coupling rest on a further run, with no atom moved. All the others leave it out.", "The hull is built from a list of measured and predicted phases of these elements, in the same method. Most of those were relaxed by a learned potential and then loosely by DFT, which in a few left the potential's cell as it was.", "In our tests the cohesive energies of 22 transition metals missed by 0.4 eV per atom on average, and a compound carries its elements' errors in proportion.", "Without spin–orbit coupling, which lowers free atoms of Tl, Pb, Bi and Po, the cohesive energy is too high.", "The states at the Fermi level are averaged over about 0.1 eV.", "A label such as Y1 counts that element's sites, in the structure's order.", "Our list of phases has no other structure of this formula, so none was compared."], "structure": {"cell": {"a": 3.701, "c": 14.169}, "sites": [["Y", "2g", 0, 0, 0.3681], ["Y", "2h", "1/3", "2/3", 0.1808], ["C", "2i", "2/3", "1/3", 0.2712], ["Bi", "1a", 0, 0, 0], ["S", "1d", "1/3", "2/3", 0.5]], "relaxed_in": "r²SCAN", "before_relaxation": {"source": "a calculated one from the Open Quantum Materials Database", "space_group": "P-6m2", "cell": {"a": 3.698, "c": 14.252}, "sites": [["Y", "2g", 0, 0, 0.3683], ["Y", "2h", "1/3", "2/3", 0.1815], ["C", "2i", "2/3", "1/3", 0.2711], ["Bi", "1a", 0, 0, 0], ["S", "1d", "1/3", "2/3", 0.5]]}}, "values": {"formation_energy_eV_per_atom": -1.129, "energy_above_hull_meV_per_atom": 37, "cohesive_energy_eV_per_atom": 5.75, "band_gap_eV": 0.0, "states_at_fermi_level_per_eV_per_atom": 0.16, "unenhanced_sommerfeld_coefficient_mJ_per_K2_per_mol_of_atoms": 0.37, "density_g_per_cm3": 6.13, "volume_Å3_per_atom": 21.0, "magnetic_order": "none", "formation_energy_with_spin_orbit_eV_per_atom": -1.125, "band_gap_with_spin_orbit_eV": 0.0, "states_at_fermi_level_with_spin_orbit_per_eV_per_atom": 0.16, "dimensions_of_bonding": 3, "is_polar": false, "nearest_neighbours_Å": {"Y–C": 2.49, "Y–S": 2.84, "Y–Bi": 3.34}, "neighbours": {"Y1": "3 C at 2.54 Å, 3 S at 2.84 Å and 3 Y at 3.41 Å [YC₃S₃ octahedron, angles 81 to 94°]", "Y2": "3 C at 2.49 Å, 3 Bi at 3.34 Å and 3 Y at 3.41 Å", "C": "6 Y (3 at 2.49 and 3 at 2.54 Å)", "Bi": "6 Y at 3.34 Å and 6 Bi at 3.70 Å [anticuboctahedron]", "S": "6 Y at 2.84 Å"}, "lowest_mixture_of_other_formulas": [{"formula": "Y2CS", "space_group": "R-3m", "share_of_atoms": 0.3, "formation_energy_eV_per_atom": -1.54, "structure_is_from": "Alexandria"}, {"formula": "Y6C3S2", "space_group": "C2/m", "share_of_atoms": 0.275, "formation_energy_eV_per_atom": -1.234, "structure_is_from": "Alexandria"}, {"formula": "YBi", "space_group": "Fm-3m", "share_of_atoms": 0.25, "formation_energy_eV_per_atom": -1.128, "structure_is_from": "the Materials Project"}, {"formula": "Y3C4", "space_group": "P4/mnc", "share_of_atoms": 0.175, "formation_energy_eV_per_atom": -0.475, "structure_is_from": "the Materials Project"}], "energy_above_that_mixture_meV_per_atom": 37}, "notes_on_the_results": {"notes": ["Through its 3 C and 3 S, Y1 shares a face with 1 Y, edges with 9 Y, and corners with 9 Y (Y–C/S–Y 136 to 178°). Through its 3 C, Y2 shares edges with 3 Y, and corners with 9 Y (Y–C–Y 96 to 178°). That count leaves out Bi.", "The formation energy is relative to hcp Y (ferromagnetic in r²SCAN, unlike the real metal; the moments lower that metal by about 40 meV per Y atom), graphite, rhombohedral Bi and orthorhombic S₈.", "No lower state came from starting with parallel spins. The first, coarse run had moments, which died in the relaxation."]}, "run_times": {"relaxation_and_ground_state": ["The learned potential PET-MAD, first guess at the structure, which DFT may not use (8 atoms): 11 s on 4 vCPUs (AMD EPYC).", "r²SCAN single point, 5 runs (8 atoms): from 8 s (300 k-points, light settings) to 17 s (676 k-points) on 4 vCPUs (AMD EPYC), summing to 62 s.", "r²SCAN relaxation, 3 runs (8 atoms): from 12 s (300 k-points, spin-polarised, 5 steps) to 12 s (676 k-points, 4 steps) on 16 vCPUs (AMD EPYC), summing to 36 s.", "r²SCAN single point with band energies (8 atoms, 363 k-points, bands at 124 k-points): 21 s on 4 vCPUs (AMD EPYC).", "r²SCAN single point with density of states (8 atoms, 128 k-points, 1,024-point k-mesh for the density of states): 16 s on 4 vCPUs (AMD EPYC).", "r²SCAN+SOC single point with density of states (8 atoms, 128 k-points, 1,024-point k-mesh for the density of states): 19 s on 16 vCPUs (AMD EPYC).", "Together these used 22 vCPU-minutes."]}}